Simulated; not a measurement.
{"film": "amorphous In–Ga–Zn oxide (In:Ga:Zn = 1:1:4)", "defect": "an oxygen vacancy", "method": "Plane-wave PAW DFT in VASP 6.6.1, with the potentials In_d, Ga_d_GW, Zn, O and H, at 450 eV, in a periodic amorphous cell of about 72 metal atoms, made self-consistent at the one k-point (¼, ¼, ¼). Each run begins with a rough one in PBEsol, which in a charged cell gives a BRMIX warning, as it starts from neutral atoms. Every run is a single point at a structure that r²SCAN relaxed in our DFT code, in a cell that a learned potential had quenched. A defect's structure is a minimum from a search about one site. It needn't be the lowest there, nor its charge the stable one. The cell has one defect for about 100 O, and a uniform background cancels any charge. Its O are matched to the perfect film's by the least movement, which also names any vacant site, and a distance from the defect is from the nearest of that site and its H. r²SCAN and LAK are meta-GGAs, and HSE06 is a screened hybrid. A quadrupole coupling, as NMR sees it, is C_Q = eQV_zz/h, where V_zz is the largest principal value in size of the electric field gradient at the nucleus, with the atoms at rest and no spin. η is that tensor's asymmetry, from 0 to 1, and near 1 the sign of C_Q means little. Q is 2.85783 for ²H, −25.58 for ¹⁷O, 772 for ¹¹⁵In, 107 for ⁷¹Ga and 122 for ⁶⁷Zn, in mb (Pyykkö, Mol. Phys. 116, 1328, 2018), the last good to 8%. The cores are frozen, so their polarisation is left out. The atoms described are any H, any hydroxyl's O, the nearest metal to any H on metal and, where electrons are trapped, the nearby metal or pair of metals whose spheres gain most s electrons in r²SCAN. Beside an H, those must also match the metals that hold the electrons in our DFT code. If that leaves no O or no metal, the most changed one is added, which is that within 4 Å whose 1s level the defect moves most, up or down. In, Ga and Zn count as bonded to O within 2.65, 2.35 and 2.5 Å, and to H within 2.45, 2.2 and 2.25, and H to O within 1.3.", "film's_making": "The film is modelled by 6 cubic, periodic and stoichiometric cells of 156 atoms, with no surface and no hydrogen of their own. A learned potential cooled each from a melt, at 10 K/ps from 1,900 to 700 K, at no pressure. 2 more of this film's cells were dropped for beginning to crystallise. r²SCAN relaxed the cells to zero pressure, though a cube keeps a shear stress of about 1 GPa, and aged them: it put a vacancy (neutral, and +2) or a proton at each O, or a hydride beside each metal atom, relaxed, undid that and relaxed again, and kept any form that was over 0.04 eV lower with no O–O or metal–metal bond. A wider search can still find lower ones. A sputtered or ALD film isn't made so, and its structure may differ.", "known_errors": "Against PySCF's r²SCAN with all electrons in 11 small molecules, the gradients at In, Ga and Zn were on average 10 to 12% too small with the usual potentials, and 2 to 4% with semicore ones, which free the next s and p shells. With either they were about 4% too small at O, and 3% too large at H. In four cells of amorphous InGaZnO₄, semicore potentials raised In's by 10%, Ga's by 9% and Zn's by 4%. No value here is corrected for that. In five defects' cells with the usual potentials, a cutoff of 600 eV or four k-points moved an element's in r²SCAN by under 1% on average. No larger cell was tried, and no second code has repeated a film.", "lab_check": "Against seven measured couplings of Zn, Ga and O in crystalline oxides and hydroxides, r²SCAN's median miss was 20%, which misses our bar of 15%, LAK's 20% and HSE06's 18%. r²SCAN's were 20 to 26% too small at three Ga, 43% at the one Zn, and up to 17% too large at three O. With semicore potentials, which we tried afterwards, its median miss was 18%. We found none at In or H, or in a film.", "series": "Quadrupole couplings: oxygen vacancies in amorphous In–Ga–Zn oxide (In:Ga:Zn = 1:1:4)", "cell": {"name": "cell 5, site 79", "atoms_with_no_defect": "In12 Ga12 Zn48 O84", "side_Å": 12.55, "film's_density_g/cm³": 5.7}, "charge": "0", "metals_about_the_vacant_site_in_the_perfect_film": "Zn3", "atoms_within_4_Å_of_the_defect_or_described_below,_by_their_numbers_in_this_cell,_xyz_in_Å": "the vacant site: 0.00 0.00 0.00; Zn 42: 0.46 -1.34 -0.80; Zn 31: 1.25 1.07 -0.29; Zn 59: -2.03 0.31 0.04; O 153: 0.54 1.97 1.47; O 114: -0.25 -2.81 0.40; Zn 58: 0.87 0.52 2.78; Zn 32: -1.21 -1.99 1.89; O 135: -0.66 -1.14 -2.70; O 117: -2.73 -1.21 0.95; O 141: -2.51 0.94 -1.66; O 142: 2.48 -2.10 0.44; O 108: 3.21 0.70 0.19; Zn 70: -1.32 2.83 1.27; O 144: -0.09 -1.19 3.26; O 124: 1.71 2.56 -1.61; Ga 18: -1.48 0.46 -3.13; O 138: -2.89 1.59 1.40; O 133: 1.58 -2.45 -2.24; Ga 14: 3.38 -0.80 1.27; O 147: -1.58 3.49 -0.51; Zn 33: 1.38 -3.41 1.36; O 74: 2.73 -0.17 2.88; Zn 61: 0.00 3.69 -1.53", "about_this_form": ["In r²SCAN this form's highest filled level lies 0.3 to 0.7 eV under the conduction edge. "], "nuclei": [{"nucleus": "¹⁷O of atom 117", "is": "the most changed O within 4 Å", "neighbours_(and_how_many_O_each_metal_has)": "Ga at 1.82 Å (4 O), Zn at 1.90 Å (3 O), Zn at 1.95 Å (4 O)", "from_the_defect_Å": 3.13, "in_the_perfect_film": "Ga at 1.81 Å (4 O), Zn at 1.95 Å (4 O), Zn at 1.95 Å (4 O)", "moved_from_there_Å": 0.05, "in_the_perfect_film_in_r²SCAN": {"C_Q_MHz": -4.33, "η": 0.74}, "C_Q_MHz": {"r²SCAN": -4.48, "LAK": -4.3, "HSE06": -4.59}, "η": {"r²SCAN": 0.94, "LAK": 0.91, "HSE06": 0.95}}, {"nucleus": "⁶⁷Zn of atom 31", "is": "a metal with a share of the trapped electrons", "neighbours": "O at 2.04, 2.05 and 2.11 Å; nearest metal Zn at 2.58 Å", "from_the_defect_Å": 1.67, "in_the_perfect_film": "O at 1.90, 1.97, 2.01 and 2.06 Å; nearest metal Zn at 3.04 Å", "moved_from_there_Å": 0.31, "s_electrons_gained_in_r²SCAN": 0.06, "in_the_perfect_film_in_r²SCAN": {"C_Q_MHz": -20.5, "η": 0.44}, "C_Q_MHz": {"r²SCAN": -9.7, "LAK": -10.6, "HSE06": -11.0}, "η": {"r²SCAN": 0.34, "LAK": 0.33, "HSE06": 0.3}}, {"nucleus": "⁶⁷Zn of atom 42", "is": "a metal with a share of the trapped electrons", "neighbours": "O at 2.03, 2.14, 2.21 and 2.49 Å; nearest metal Zn at 2.58 Å", "from_the_defect_Å": 1.62, "in_the_perfect_film": "O at 1.90, 2.00, 2.01, 2.19 and 2.43 Å; nearest metal Zn at 3.02 Å", "moved_from_there_Å": 0.31, "s_electrons_gained_in_r²SCAN": 0.05, "in_the_perfect_film_in_r²SCAN": {"C_Q_MHz": 28.4, "η": 0.8}, "C_Q_MHz": {"r²SCAN": 16.2, "LAK": 17.0, "HSE06": 17.1}, "η": {"r²SCAN": 0.6, "LAK": 0.63, "HSE06": 0.66}}], "other_atoms_within_4_Å": {"columns": "the atom (and its neighbours), its distance from the defect in Å, C_Q in MHz in the perfect film in r²SCAN, the same here in r²SCAN, LAK and HSE06, and η here in r²SCAN", "rows": ["Zn 59 (3 O, was 4 O) 2.06 23.0 -32.7 -32.9 -33.9 0.72", "O 153 (Zn4) 2.52 1.14 1.72 1.60 1.77 0.48", "O 114 (Zn4) 2.85 -1.71 2.04 1.99 2.01 0.28", "Zn 58 (4 O) 2.96 -15.3 13.9 14.2 14.3 0.58", "Zn 32 (4 O) 3.00 17.0 17.5 17.8 17.8 0.44", "O 135 (GaZn3) 3.00 -2.98 -2.68 -2.64 -2.75 0.42", "O 141 (InGaZn) 3.15 3.62 3.91 3.66 4.00 0.45", "O 142 (GaZn3) 3.28 3.70 3.57 3.41 3.76 0.53", "O 108 (InGaZn) 3.29 4.56 4.64 4.23 4.88 0.63", "Zn 70 (4 O) 3.37 -16.6 -16.1 -16.3 -16.7 0.32", "O 144 (Zn4) 3.47 1.71 1.62 1.53 1.67 0.85", "O 124 (InZn3) 3.47 2.66 2.29 2.17 2.35 0.75", "Ga 18 (4 O) 3.49 10.7 -12.0 -12.1 -12.5 0.65", "O 138 (GaZn3) 3.59 4.21 4.11 3.91 4.23 0.48", "O 133 (GaZn3) 3.68 -2.68 -2.84 -2.76 -2.95 0.62", "Ga 14 (4 O) 3.70 -14.6 -14.3 -14.3 -15.0 0.26", "O 147 (GaZn2) 3.86 5.94 5.89 5.54 6.05 0.42", "Zn 33 (4 O) 3.92 -12.4 -12.9 -13.1 -13.5 0.19", "O 74 (Ga2Zn) 3.97 4.42 4.32 4.01 4.54 0.39", "Zn 61 (4 O) 3.99 -18.9 -19.0 -19.3 -19.9 0.53"]}, "run_times": ["r²SCAN ground state, with core levels and field gradients, in VASP, 2 runs (155 to 156 atoms): 602 to 891 s each on 16 vCPUs (AMD EPYC).", "LAK ground state, with core levels and field gradients, in VASP (155 atoms): 699 s on 16 vCPUs (AMD EPYC).", "HSE06 ground state, with core levels and field gradients, in VASP (155 atoms): 3,676 s on 16 vCPUs (AMD EPYC)."]}